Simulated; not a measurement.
{"formula": "Ba5Sr4Ca3", "space_group": "P-1", "property": "relaxed structure and formation energy", "method": {"name": "r²SCAN", "program": "dft", "known_error": "On alloys and other crystals with few anions or none in our tests, it missed measured formation enthalpies by 0.05 eV per atom and volumes by 1.5% on average. Its competing phases and elements may have used any of our builds. Put on one zero, their energies agreed within 0.13 meV per atom in nine of ten, but about one magnetic run in fifty ended in another state."}, "notes": ["A learned potential took the relaxation's first steps, and DFT finished it. No distortion of lower symmetry was looked for, except any that an order of spins or orbitals brings, so the crystal may be unstable against one.", "The hull is built from a list of measured and predicted phases of these elements, in the same method. Most of those were relaxed by a learned potential and then loosely by DFT, which in a few left the potential's cell as it was.", "The states at the Fermi level are averaged over about 0.1 eV.", "A label such as Ba1 counts that element's sites, in the structure's order.", "The formation energy is relative to bcc Ba, fcc Sr (ferromagnetic in r²SCAN, unlike the real metal; the moments lower that metal by about 8 meV per Sr atom) and fcc Ca."], "caution": "Some of these results are doubtful; see the notes after them.", "values": {"formation_energy_eV_per_atom": 0.005, "energy_above_hull_meV_per_atom": 20, "cohesive_energy_eV_per_atom": 1.96, "band_gap_eV": 0.0, "states_at_fermi_level_per_eV_per_atom": 0.66, "unenhanced_sommerfeld_coefficient_mJ_per_K2_per_mol_of_atoms": 1.56, "density_g_per_cm3": 2.79, "volume_Å3_per_atom": 57.4, "magnetic_order": "ferromagnetic", "kind_of_order_is_decided_in_this_method": false, "net_moment_μB_per_formula_unit": 0.52, "dimensions_of_bonding": 3, "is_polar": false, "nearest_neighbours_Å": {"Sr–Ca": 4.07, "Ba–Ca": 4.1}, "neighbours": {"Ba1": "4 Ca (2 at 4.13 and 2 at 4.22 Å), 4 Sr (2 at 4.25 and 2 at 4.85 Å) and 6 Ba (2 at 4.29, 2 at 4.82 and 2 at 4.93 Å)", "Ba2": "3 Ca (1 at 4.15, 1 at 4.16 and 1 at 4.19 Å), 6 Sr at 4.22 to 4.80 Å and 4 Ba at 4.33 to 4.93 Å", "Ba3": "3 Ca (1 at 4.10, 1 at 4.20 and 1 at 4.77 Å), 6 Ba at 4.21 to 4.86 Å and 4 Sr (2 at 4.36, 1 at 4.72 and 1 at 4.87 Å)", "Sr1": "4 Ca at 4.07 to 4.28 Å, 2 Sr at 4.18 and 4.22 Å and 6 Ba at 4.36 to 4.85 Å", "Sr2": "3 Ca (1 at 4.11, 1 at 4.52 and 1 at 4.68 Å), 3 Sr (1 at 4.12, 1 at 4.18 and 1 at 4.22 Å) and 6 Ba at 4.22 to 4.87 Å", "Ca1": "2 Sr at 4.07 Å and 6 Ba (2 at 4.10, 2 at 4.16 and 2 at 4.22 Å)", "Ca2": "6 Sr at 4.10 to 4.68 Å and 5 Ba (4 at 4.13 to 4.20 and 1 at 4.77 Å)"}, "lowest_mixture_of_other_formulas": [{"formula": "Ba13Sr2", "space_group": "P-1", "share_of_atoms": 0.481, "formation_energy_eV_per_atom": -0.022, "structure_is_from": "Alexandria"}, {"formula": "Sr2Ca", "space_group": "P-3m1", "share_of_atoms": 0.404, "formation_energy_eV_per_atom": -0.01, "structure_is_from": "our own calculations"}, {"formula": "Ca", "share_of_atoms": 0.115}], "energy_above_that_mixture_meV_per_atom": 20}, "structure": {"cell": {"a": 8.088, "b": 8.44, "c": 10.739, "alpha": 103.56, "beta": 97.22, "gamma": 100.83}, "sites": [["Ba", "1a", 0, 0, 0], ["Ba", "2i", 0.3094, 0.5064, 0.3416], ["Ba", "2i", 0.4868, 0.7476, 0.9974], ["Sr", "2i", 0.1582, 0.278, 0.671], ["Sr", "2i", 0.3279, 1.0118, 0.3458], ["Ca", "1c", 0, 0.5, 0], ["Ca", "2i", 0.1734, 0.7871, 0.6684]], "relaxed_in": "r²SCAN", "before_relaxation": {"source": "a calculated one from the Alexandria database", "space_group": "P-1", "cell": {"a": 7.893, "b": 8.271, "c": 10.652, "alpha": 104.52, "beta": 97.49, "gamma": 99.76}, "sites": [["Ba", "1a", 0, 0, 0], ["Ba", "2i", 0.318, 0.4953, 0.3353], ["Ba", "2i", 0.4912, 0.7468, 0.9976], ["Sr", "2i", 0.1608, 0.2584, 0.6664], ["Sr", "2i", 0.3365, 0.9997, 0.3377], ["Ca", "1c", 0, 0.5, 0], ["Ca", "2i", 0.1748, 0.7624, 0.6669]]}}, "notes_on_the_results": {"notes": ["Another structure of this formula, one from Alexandria in space group P-1 too, with much the same sites, lies 14 meV per atom below the crystal. That structure has a formation energy of −0.009 eV per atom and 57.1 Å³ per atom, and is listed with 12 atoms in its primitive cell. On its own mesh of k-points, that structure's gap is zero in r²SCAN.", "The magnetic order is undecided, since a rougher run with opposed spins, which are slight within the atomic spheres, ended near or below parallel spins and wasn't followed up. DFT often gives a metal weak moments that the real one lacks, so this one's may not be real."]}, "run_times": {"relaxation_and_ground_state": ["The learned potential PET-MAD, first guess at the structure, which DFT may not use (12 atoms): 13 s on 4 vCPUs (AMD EPYC).", "r²SCAN single point, 10 runs: from 11 s (12 atoms, 60 k-points, light settings) to 3.0 min (12 atoms, 60 k-points, spin-polarised, light settings) on 16 vCPUs (AMD EPYC), summing to 12 min.", "r²SCAN relaxation, 7 runs: from 33 s (12 atoms, 144 k-points, 3 steps) to 6.5 min (24 atoms, 72 k-points, spin-polarised, 2 steps) on 16 vCPUs, summing to 26 min.", "r²SCAN single point with band energies (12 atoms, 144 k-points, bands at 202 k-points, spin-polarised): 7.5 min on 16 vCPUs (AMD EPYC).", "Together these used 12 vCPU-hours."]}}